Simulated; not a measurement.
{"formula": "Mn2Pt9Zn", "space_group": "P4/mmm", "property": "electric field gradients and quadrupole couplings", "method": {"name": "r²SCAN", "program": "dft", "known_error": "These runs use the DFT code's usual PAW data, as the ground state did."}, "notes": ["The gradients are for atoms at rest. Vzz is the tensor's principal value of largest size. A coupling is the size of eQVzz/h, for the isotope's tabulated quadrupole moment Q (Stone, IAEA, INDC(NDS)-0833, 2021). A site's number counts its element's sites in the structure's order.", "Spin–orbit coupling is left out, which can move the gradients at and beside Pt. In our tests it moved some heavy elements' by next to nothing, and Bi's in Bi₂Se₃ by over half.", "The gradients are those of the magnetic state, whose order, uneven filling of the orbitals or slight distortion can give a site a gradient or an asymmetry that the structure's symmetry forbids. Where it makes a site's atoms differ, the largest is given. An NQR line leaves out the hyperfine field of that order, which would split it.", "The remaining notes are on the crystal's structure and ground state.", "r²SCAN can give a metal moments that are too large, or that the real one lacks, and can choose the wrong order."], "caution": "Some of these results are doubtful; see the notes after them.", "values": {"sites": {"Mn": {"Vzz_1e21_V_per_m2": null}, "Pt1": {"Vzz_1e21_V_per_m2": -5.39, "asymmetry": 0.0, "Vzz_axis": "along c"}, "Pt2": {"Vzz_1e21_V_per_m2": -3.56, "asymmetry": 0.28, "Vzz_axis": "at right angles to c"}, "Pt3": {"Vzz_1e21_V_per_m2": -4.55, "asymmetry": 0.0, "Vzz_axis": "along c"}, "Pt4": {"Vzz_1e21_V_per_m2": -5.86, "asymmetry": 0.05, "Vzz_axis": "at right angles to c"}, "Zn": {"Vzz_1e21_V_per_m2": 0.13, "asymmetry": 0.0, "isotope": "67Zn", "quadrupole_coupling_size_MHz": 0.391, "highest_NQR_line_MHz": 0.117}}}, "structure": {"cell": {"a": 3.908, "c": 11.688}, "sites": [["Mn", "2g", 0, 0, 0.3319], ["Pt", "1c", 0.5, 0.5, 0], ["Pt", "2e", 0, 0.5, 0.5], ["Pt", "2h", 0.5, 0.5, 0.3327], ["Pt", "4i", 0, 0.5, 0.1659], ["Zn", "1a", 0, 0, 0]], "relaxed_in": "r²SCAN", "starting_structure": "a calculated one from the Alexandria database"}, "ground_state": {"method": "r²SCAN", "program": "dft", "energy_above_hull_meV_per_atom": 0, "magnetic_order": "ferromagnetic"}, "notes_on_the_results": {"notes": ["In 10²¹ V/m², Vzz comes out as −0.14 (asymmetry 0.00) at Mn. That isn't given as a value, since it changes much with the k-points.", "By Löwdin's projections in the DFT code, Pt1's d orbitals hold 9.05 electrons, and dxy + dx²−y² − (dxz + dyz)/2 − dz² is +0.12, with z along the axis of Vzz; Pt3's d orbitals hold 9.01 electrons, and dxy + dx²−y² − (dxz + dyz)/2 − dz² is +0.09, with z along the axis of Vzz; Pt4's d orbitals hold 9.03 electrons, and dxy + dx²−y² − (dxz + dyz)/2 − dz² is +0.11, with z along the axis of Vzz. These counts move charge from anions to cations, so they compare only between sites with like neighbours, and to about 0.03 electron. A positive imbalance makes Vzz more positive, but uneven p orbitals, which aren't counted, often outweigh it.", "The gradient at Pt1, Pt2, Pt3 and Pt4 is what is left of large parts that cancel.", "At Zn, a coarser mesh of k-points may change the gradient by up to a quarter, or by 0.04 × 10²¹ V/m² where it is small.", "We haven't compared a gradient at Pt1, Pt2, Pt3 and Pt4 with measurement, so the known error doesn't cover it."]}, "run_times": {"this_property": ["r²SCAN single point with electric field gradients (12 atoms, 1,024 k-points, spin-polarised): 91 s on 16 vCPUs (Intel Xeon).", "r²SCAN single point with electric field gradients on a coarser k-mesh as a check (12 atoms, 486 k-points, spin-polarised): 76 s on 4 vCPUs (Intel Xeon).", "r²SCAN single point (12 atoms, 648 k-points, spin-polarised): 43 s on 16 vCPUs (AMD EPYC).", "Together these used 41 vCPU-minutes."]}}